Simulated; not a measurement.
{"material": "amorphous Y₀.₆B₀.₄O₁.₅ on 4H-SiC", "family": "amorphous insulators on GaN and silicon carbide", "design": {"channel": "4H-SiC", "host": "Y", "guest": "B", "share": 0.4, "nitrogen": 0}, "what": "one cell of amorphous Y₀.₆B₀.₄O₁.₅", "formula": "Y26B18O66", "method": "Quenched from the melt with the learned potential PET-MAD, which also gave the vibrations, and relaxed with its cell in r²SCAN (our DFT code). The gap with vibrations is from one snapshot, so its difference from the gap at rest is noisy. A gap is at Γ. It passes over one filled level for every 20 anions, and up to as many empty ones that are spread over fewer than ten atoms. The optical permittivity is from r²SCAN in VASP.", "check_against_measurements": {"summary": "Barriers for holes were compared with 18 photoemission values from three groups, mostly of simple oxides on GaN. A change of insulator within one group's values was 0.63 eV off, against 1.03 eV for predicting no change, but among the metal oxides alone it was hardly better than predicting no change. Barriers for electrons failed the same check (1.6 eV off, no better than no change), and oxynitrides, the interface's own dipole and the other properties are unchecked.", "properties": {"barrier for holes": {"bar": "missed, with an error in a change of 0.63 eV, where 0.5 was allowed and predicting no change gives 1.03", "least_change_taken_as_resolved": "0.65 eV"}}, "failed": {"barrier for electrons": "an error in a change of 1.63 eV, against a bar of 0.50 and 1.60 for predicting no change"}}, "known_limit": "Against 12 measured cases on GaN and SiC, ten of this method's conduction edges were within about 0.8 eV, as often high as low. MgO's was about 3 eV too low, and that of an oxide of Al and Ti 1.5 eV too high. So a change in the barrier for electrons between insulators was no better than predicting none.", "caveats": ["By our own rule, a cell is partly crystallised if its cations' strongest Bragg peak is over half a perfect crystal's. Glassy ones have 0.15 to 0.4 of it, and some lie between.", "The hybrid's gaps of these glasses can miss those of real films by about 2 eV either way. Silica's is 9.9 eV against a measured 8.9 (Afanas'ev and Stesmans, 2000), and MgO's barriers on GaN are 2.3 eV for holes and 0.1 for electrons, against a measured 1.2 and 2.8 (Supardan and colleagues, 2019)."], "quench_ps": 14.7, "partly_crystallised": false, "density_g_cm3": 4.239, "optical_permittivity_zz": 3.276, "gap_ev": {"r2scan": 4.799, "hse06": 5.862, "dielectric_dependent_pbe0": 7.137, "dielectric_dependent_pbe0_with_vibrations": 6.734}, "cations": {"B": {"anions_around": 3.0, "median_bond_angstrom": 1.374}, "Y": {"anions_around": 7.308, "median_bond_angstrom": 2.356}}, "largest_force_left_ev_angstrom": 0.025, "structure_from_learned_potential": {"lattice_angstrom": [[11.248, 0.0, 0.0], [0.0, 11.248, 0.0], [0.0, 0.0, 11.248]], "sites_fractional": [["B", 0.4699, 0.0092, 0.8302], ["O", 0.3285, 0.3296, 0.3325], ["O", 0.9909, 0.5961, 0.6486], ["Y", 0.85, 0.46, 0.0181], ["O", 0.6331, 0.6645, 0.4937], ["Y", 0.5937, 0.1856, 0.7329], ["O", 0.6898, 0.7991, 0.9282], ["O", 0.2084, 0.9652, 0.6016], ["Y", 0.743, 0.9146, 0.7911], ["O", 0.6963, 0.333, 0.6894], ["O", 0.3526, 0.0645, 0.3821], ["O", 0.059, 0.4379, 0.9805], ["O", 0.409, 0.5656, 0.5052], ["Y", 0.4773, 0.709, 0.3618], ["O", 0.1008, 0.0899, 0.017], ["Y", 0.5872, 0.4776, 0.5953], ["Y", 0.5854, 0.1601, 0.0526], ["Y", 0.2595, 0.4901, 0.422], ["Y", 0.2193, 0.1844, 0.2499], ["O", 0.2478, 0.5421, 0.8241], ["Y", 0.4088, 0.4139, 0.8496], ["O", 0.2636, 0.2884, 0.7629], ["O", 0.3281, 0.607, 0.265], ["Y", 0.8462, 0.3163, 0.5779], ["O", 0.1497, 0.7342, 0.6213], ["B", 0.632, 0.5847, 0.1925], ["O", 0.9873, 0.0092, 0.5415], ["B", 0.9765, 0.2723, 0.1871], ["O", 0.0754, 0.7333, 0.9271], ["Y", 0.2923, 0.1254, 0.9324], ["O", 0.8056, 0.0587, 0.6398], ["O", 0.0253, 0.8942, 0.2872], ["Y", 0.7561, 0.8212, 0.1082], ["Y", 0.4043, 0.9764, 0.5855], ["Y", 0.1259, 0.8817, 0.7708], ["O", 0.7009, 0.8348, 0.5949], ["B", 0.9109, 0.9926, 0.6328], ["B", 0.3255, 0.8358, 0.8975], ["O", 0.4628, 0.0171, 0.9497], ["O", 0.1038, 0.0832, 0.8092], ["O", 0.9275, 0.1534, 0.9043], ["O", 0.5032, 0.2519, 0.9011], ["B", 0.219, 0.669, 0.2652], ["O", 0.5718, 0.8862, 0.3334], ["O", 0.8979, 0.6589, 0.0331], ["Y", 0.073, 0.444, 0.7735], ["B", 0.3397, 0.2756, 0.6643], ["O", 0.5615, 0.0944, 0.5487], ["O", 0.9322, 0.7845, 0.4387], ["O", 0.3257, 0.8245, 0.7744], ["B", 0.9685, 0.1849, 0.3686], ["B", 0.9675, 0.745, 0.9872], ["O", 0.4499, 0.3309, 0.6671], ["B", 0.6066, 0.7664, 0.5591], ["O", 0.2501, 0.987, 0.2215], ["O", 0.6047, 0.692, 0.1427], ["B", 0.7716, 0.5201, 0.8015], ["O", 0.3168, 0.8567, 0.381], ["O", 0.3093, 0.2139, 0.5656], ["O", 0.9354, 0.8638, 0.0159], ["O", 0.0158, 0.3008, 0.6627], ["Y", 0.3416, 0.6501, 0.6738], ["Y", 0.1224, 0.851, 0.4589], ["O", 0.6222, 0.0874, 0.3114], ["O", 0.3809, 0.7535, 0.9648], ["O", 0.7237, 0.0932, 0.8888], ["Y", 0.8329, 0.6486, 0.5408], ["O", 0.699, 0.5212, 0.9012], ["Y", 0.7221, 0.0054, 0.46], ["B", 0.1022, 0.6211, 0.6159], ["O", 0.4874, 0.7939, 0.5682], ["O", 0.9795, 0.163, 0.2439], ["O", 0.7692, 0.2592, 0.0046], ["O", 0.386, 0.0724, 0.7621], ["O", 0.0772, 0.2072, 0.4189], ["Y", 0.1116, 0.9037, 0.1068], ["O", 0.2172, 0.457, 0.1192], ["B", 0.809, 0.1708, 0.9339], ["B", 0.313, 0.965, 0.3241], ["O", 0.1563, 0.6584, 0.3695], ["B", 0.9208, 0.8548, 0.3376], ["O", 0.7314, 0.5232, 0.1636], ["B", 0.1213, 0.4014, 0.0765], ["O", 0.6254, 0.9701, 0.1384], ["O", 0.3376, 0.2227, 0.0976], ["O", 0.568, 0.2927, 0.203], ["O", 0.8177, 0.4726, 0.4643], ["Y", 0.1266, 0.1517, 0.6097], ["O", 0.43, 0.5187, 0.0113], ["O", 0.8121, 0.8884, 0.2983], ["Y", 0.4165, 0.4103, 0.1714], ["O", 0.1798, 0.5274, 0.5978], ["O", 0.8808, 0.4661, 0.8184], ["O", 0.8573, 0.1951, 0.4167], ["O", 0.2425, 0.9163, 0.9414], ["Y", 0.7225, 0.3828, 0.3043], ["O", 0.4912, 0.5683, 0.7594], ["O", 0.1822, 0.7262, 0.1651], ["B", 0.0398, 0.108, 0.9128], ["O", 0.5595, 0.5361, 0.2785], ["O", 0.0872, 0.2987, 0.138], ["B", 0.6021, 0.9777, 0.2576], ["O", 0.5574, 0.9642, 0.7603], ["O", 0.74, 0.5768, 0.6985], ["O", 0.6123, 0.3428, 0.4568], ["Y", 0.4902, 0.2124, 0.4008], ["O", 0.8917, 0.3536, 0.1922], ["Y", 0.2391, 0.6171, 0.0041], ["Y", 0.5587, 0.6578, 0.9364], ["O", 0.9312, 0.9054, 0.7182]]}, "structure_after_r2scan": {"lattice_angstrom": [[11.199, 0.319, 0.082], [0.319, 11.216, -0.13], [0.082, -0.13, 11.121]], "sites_fractional": [["B", 0.4628, 0.0139, 0.8306], ["O", 0.332, 0.3321, 0.3362], ["O", 0.981, 0.6194, 0.6295], ["Y", 0.8486, 0.4551, 0.9918], ["O", 0.632, 0.6627, 0.4929], ["Y", 0.6066, 0.1839, 0.7407], ["O", 0.6758, 0.7766, 0.938], ["O", 0.2249, 0.9736, 0.5979], ["Y", 0.7295, 0.8991, 0.8136], ["O", 0.695, 0.328, 0.6853], ["O", 0.3801, 0.0552, 0.3642], ["O", 0.0529, 0.4146, 0.9574], ["O", 0.4046, 0.5776, 0.4915], ["Y", 0.4898, 0.7189, 0.3646], ["O", 0.0861, 0.113, 0.0436], ["Y", 0.5773, 0.4777, 0.5901], ["Y", 0.5779, 0.1386, 0.0641], ["Y", 0.2546, 0.5014, 0.4139], ["Y", 0.2278, 0.1797, 0.2746], ["O", 0.2401, 0.5554, 0.8198], ["Y", 0.3911, 0.4107, 0.8442], ["O", 0.253, 0.3109, 0.7255], ["O", 0.2592, 0.5602, 0.2199], ["Y", 0.843, 0.3465, 0.5626], ["O", 0.136, 0.761, 0.6161], ["B", 0.5996, 0.5892, 0.1821], ["O", 0.0048, 0.0176, 0.6264], ["B", 0.0038, 0.3299, 0.2107], ["O", 0.0806, 0.7505, 0.9262], ["Y", 0.2923, 0.1337, 0.9543], ["O", 0.7938, 0.0523, 0.6721], ["O", 0.9859, 0.9033, 0.2814], ["Y", 0.7567, 0.7707, 0.1151], ["Y", 0.4155, 0.9886, 0.5838], ["Y", 0.1234, 0.9035, 0.7693], ["O", 0.7033, 0.8191, 0.6142], ["B", 0.9056, 0.9998, 0.693], ["B", 0.3142, 0.8419, 0.9104], ["O", 0.4621, 0.0108, 0.952], ["O", 0.1137, 0.1166, 0.8329], ["O", 0.9183, 0.1577, 0.9112], ["O", 0.4893, 0.2508, 0.9147], ["B", 0.1834, 0.663, 0.2521], ["O", 0.6208, 0.8816, 0.3563], ["O", 0.9096, 0.6451, 0.0042], ["Y", 0.0803, 0.454, 0.746], ["B", 0.3441, 0.2795, 0.6419], ["O", 0.5744, 0.101, 0.5536], ["O", 0.9089, 0.8466, 0.4644], ["O", 0.3188, 0.8288, 0.7864], ["B", 0.9895, 0.1764, 0.3959], ["B", 0.9696, 0.7449, 0.9816], ["O", 0.4528, 0.329, 0.6568], ["B", 0.6081, 0.7628, 0.5701], ["O", 0.2238, 0.9768, 0.2519], ["O", 0.5632, 0.7052, 0.1645], ["B", 0.7764, 0.5058, 0.7683], ["O", 0.3361, 0.8515, 0.3833], ["O", 0.3256, 0.2014, 0.5503], ["O", 0.9189, 0.8529, 0.0315], ["O", 0.0309, 0.3229, 0.6079], ["Y", 0.3328, 0.6647, 0.6699], ["Y", 0.1112, 0.896, 0.456], ["O", 0.6543, 0.0825, 0.3195], ["O", 0.3666, 0.7544, 0.9773], ["O", 0.7189, 0.0889, 0.9094], ["Y", 0.8335, 0.6554, 0.4992], ["O", 0.7031, 0.5239, 0.8674], ["Y", 0.7412, 0.0051, 0.485], ["B", 0.0927, 0.6492, 0.6066], ["O", 0.4886, 0.7968, 0.5794], ["O", 0.0279, 0.2627, 0.312], ["O", 0.754, 0.2684, 0.0112], ["O", 0.3739, 0.0798, 0.7707], ["O", 0.0895, 0.1084, 0.4271], ["Y", 0.0904, 0.9146, 0.1093], ["O", 0.2545, 0.3551, 0.9961], ["B", 0.7993, 0.1729, 0.9471], ["B", 0.3201, 0.9579, 0.3269], ["O", 0.1481, 0.6788, 0.369], ["B", 0.9138, 0.8276, 0.3384], ["O", 0.7032, 0.5433, 0.1259], ["B", 0.1372, 0.3702, 0.0308], ["O", 0.6504, 0.9514, 0.151], ["O", 0.3622, 0.1814, 0.131], ["O", 0.5684, 0.2837, 0.2062], ["O", 0.8319, 0.4772, 0.4197], ["Y", 0.1399, 0.1605, 0.6289], ["O", 0.4255, 0.5166, 0.0112], ["O", 0.85, 0.738, 0.2937], ["Y", 0.4067, 0.3829, 0.1542], ["O", 0.178, 0.5536, 0.5909], ["O", 0.8864, 0.4474, 0.7886], ["O", 0.8759, 0.1747, 0.4358], ["O", 0.2349, 0.9319, 0.9553], ["Y", 0.7173, 0.3943, 0.2793], ["O", 0.4811, 0.5685, 0.7544], ["O", 0.154, 0.7344, 0.1595], ["B", 0.0363, 0.1308, 0.9323], ["O", 0.543, 0.5261, 0.2676], ["O", 0.1147, 0.342, 0.152], ["B", 0.6366, 0.9694, 0.272], ["O", 0.5535, 0.9711, 0.7562], ["O", 0.7515, 0.5464, 0.6552], ["O", 0.632, 0.3464, 0.4466], ["Y", 0.5076, 0.213, 0.3983], ["O", 0.8997, 0.3751, 0.1764], ["Y", 0.2367, 0.6193, 0.0076], ["Y", 0.5465, 0.645, 0.9316], ["O", 0.9207, 0.915, 0.78]]}, "run_times": ["r²SCAN and HSE06 on the channel's crystal in our DFT code (8 atoms): 8 s on 16 vCPUs (Intel Xeon).", "melt, quench and vibrations of the glass with PET-MAD, 6 runs (110 atoms): 1,364 to 1,529 s each on 4 vCPUs (Intel Xeon).", "r²SCAN relaxation of the glass in our DFT code, 6 runs (110 atoms): 277 to 984 s each on 16 vCPUs (AMD EPYC, Intel Xeon).", "levels of the glass in our DFT code, once with HSE06 and twice with dielectric-dependent PBE0, 6 runs (110 atoms): 266 to 336 s each on 16 vCPUs (AMD EPYC).", "melt and quench of the insulator on the channel with PET-MAD, 10 runs (280 atoms): 741 to 1,425 s each on 16 vCPUs (AMD EPYC).", "r²SCAN relaxation of the stack in our DFT code, 10 runs (376 atoms): 195 to 433 s each on 16 vCPUs (AMD EPYC, Intel Xeon)."]}